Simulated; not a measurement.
{"formula": "AgSbTeO6", "space_group": "P-31c", "property": "surface energy and band edges", "of": {"face": "(0 0 0 1)", "termination": "half a plane of Ag, with 3 O at 1.51 Å beneath it as cut"}, "method": {"name": "r²SCAN on a slab, with HSE06 for the band edges that are marked so", "program": "dft", "known_error": "In our tests on ten faces, ionisation energies were on average 0.4 eV off in HSE06 and 0.8 in r²SCAN, and up to 1.1 and 1.7 too low (MgO), and seven faces' affinities 0.3 and 0.4 eV off on average, and up to 0.9 and 1.2; the surface energy is untested."}, "notes": ["The cut leaves half of one plane on each side, and a face that ends in a whole plane can have very different values.", "The cut breaks 12.6 Ag–O (2.49 Å) bonds per nm², for the two new faces together.", "The slab is bare and stoichiometric. A learned potential (PET-OMat) chose its cut and starting positions, from which r²SCAN relaxed it, with its middle held. A reconstruction may have been missed.", "The values leave out spin–orbit coupling.", "The remaining notes are on the crystal's structure and ground state.", "r²SCAN puts Cu's and Ag's filled d levels too high, so such a compound's gap is typically 0.8 to 1.5 eV too narrow, and can close."], "structure": {"cell": {"a": 5.25, "c": 10.4}, "sites": [["Ag", "2b", 0, 0, 0], ["Sb", "2c", "1/3", "2/3", 0.25], ["Te", "2d", "2/3", "1/3", 0.25], ["O", "12i", 0.0082, 0.3812, 0.6455]], "relaxed_in": "r²SCAN", "starting_structure": "a calculated one from the Alexandria database", "slab": {"atoms": 72, "thickness_A": 20.8, "surface_cell": {"a": 5.25, "b": 9.09, "gamma": 90.0}}}, "values": {"surface_energy_J_per_m2": 0.35, "ionisation_energy_eV": 5.84, "electron_affinity_eV": 5.14, "ionisation_energy_hse06_eV": 6.73, "electron_affinity_hse06_eV": 4.83, "gap_at_face_eV": 0.7, "tensile_surface_stress_averaged_over_directions_N_per_m": -0.6, "outer_atoms_move_out_from_slab_middle_A": {"Ag": -0.47}}, "ground_state": {"method": "r²SCAN", "program": "dft", "energy_above_hull_meV_per_atom": 0, "magnetic_order": "none"}, "run_times": {"this_property": ["The learned potential PET-OMat, first guess at the structure, which DFT may not use (18 atoms): 9 s on 4 vCPUs (Intel Xeon).", "The learned potential PET-OMat, screening and relaxations of candidate slabs, 3 runs (at most 128 atoms): from 2.8 min (1 face) to 7.8 min (13 faces) on 16 vCPUs, summing to 14 min.", "r²SCAN relaxation in a fixed cell (36 atoms, 15 k-points, cell with vacuum, 5 steps): 4 s on one H100 GPU.", "r²SCAN relaxation in a fixed cell, 5 runs (cell with vacuum): from 45 s (72 atoms, 15 k-points, 5 steps) to 3.4 min (162 atoms, 6 k-points, 6 steps) on 16 vCPUs (Intel Xeon), summing to 9.1 min.", "r²SCAN single point (36 atoms, 24 k-points, cell with vacuum): 3 s on one H100 GPU.", "r²SCAN single point, 2 runs: 44 s (18 atoms, 180 k-points) and 67 s (36 atoms, 96 k-points) on 4 vCPUs (Intel Xeon).", "r²SCAN single point, 9 runs: from 20 s (36 atoms, 8 k-points, cell with vacuum) to 3.2 min (162 atoms, 8 k-points, cell with vacuum) on 16 vCPUs (Intel Xeon), summing to 11 min.", "r²SCAN single point with band energies, 3 runs (cell with vacuum): from 2.1 min (72 atoms, 24 k-points, bands at 22 k-points) to 5.4 min (162 atoms, 8 k-points, bands at 12 k-points) on 16 vCPUs (Intel Xeon), summing to 11 min.", "r²SCAN single point with band energies, 2 runs (18 atoms, 75 k-points, bands at 1 k-point): 9 s each on 4 vCPUs (Intel Xeon).", "HSE06 single point with band energies (18 atoms, 75 k-points, bands at 3 k-points): 39 s on 16 vCPUs (AMD EPYC).", "HSE06 single point, 3 runs (cell with vacuum): from 87 s (36 atoms, 8 k-points) to 6.3 min (108 atoms, 4 k-points) on 16 vCPUs (Intel Xeon), summing to 11 min.", "Together these used 15 vCPU-hours and 7 s of an H100.", "These runs were for 3 cuts of its faces together."]}}